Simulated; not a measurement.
{"formula": "Sc6MnIn2", "space_group": "P-62m", "property": "plasma frequency and Fermi velocity", "method": {"name": "r²SCAN", "program": "The DFT code and BoltzTraP2 26.3.1", "known_error": "In our tests on 28 metals, its plasma frequencies missed the measured ones by 13% in the median and were mostly too high, most of all in the magnets Fe and FeSn, at 1.7 and 2.6 times the measured."}, "notes": ["BoltzTraP2 interpolated the bands from 224 irreducible k-points. The sums over the Fermi surface are at 300 K, without spin–orbit coupling. The plasma frequency is Drude's, unscreened. All electrons are taken to have one mean free path λ, which isn't calculated. Correlations that make electrons heavier are left out.", "These are the figures of the magnetic order that is given, and can change much with that order.", "The remaining notes are on the crystal's structure and ground state.", "r²SCAN can give a metal moments that are too large, or that the real one lacks, and can choose the wrong order."], "caution": "Some of these results are doubtful; see the notes after them.", "values": {"plasma_frequency_eV": 2.74, "rms_fermi_velocity_1e5_m_per_s": 3.04, "resistivity_times_mean_free_path_1e-16_ohm_m2": 23.6, "lowest_plasma_frequency_eV": 1.11, "highest_plasma_frequency_eV": 4.48, "resistivity_times_mean_free_path_along_best_axis_1e-16_ohm_m2": 9.91, "resistivity_times_mean_free_path_along_worst_axis_1e-16_ohm_m2": 77.0, "spin_polarisation_of_current_percent": -1}, "structure": {"cell": {"a": 8.194, "c": 3.553}, "sites": [["Sc", "3f", 0.3859, 0, 0], ["Sc", "3g", 0.7446, 0, 0.5], ["Mn", "1a", 0, 0, 0], ["In", "2d", "1/3", "2/3", 0.5]], "relaxed_in": "r²SCAN", "starting_structure": "a calculated one from the Alexandria database"}, "ground_state": {"method": "r²SCAN", "program": "dft", "energy_above_hull_meV_per_atom": 44, "magnetic_order": "ferrimagnetic"}, "notes_on_the_results": {"notes": ["The plasma frequency is 1.11 eV in the ab plane and 4.48 along c, with a root mean square of 2.74.", "The resistivity times λ is 77.0 × 10⁻¹⁶ Ω m² in the ab plane and 9.91 along c, with a harmonic mean of 23.6.", "The mean plasma frequency is 1.93 eV for the majority spin and 1.95 eV for the minority spin, which add in squares. In these sums the two spins have 0.60 and 0.11 states per eV and atom, with root-mean-square velocities of 2.33 and 5.41 × 10⁵ m/s. With one relaxation time, the current's spin polarisation is 1%, in favour of the minority spin.", "Its free electrons move almost only along one direction. Such a metal often opens a gap by a Peierls distortion, which needs a larger cell or less symmetry than the relaxation allows."]}, "run_times": {"this_property": ["r²SCAN single point with band energies, 5 runs (9 atoms, 504 k-points, spin-polarised): from 26 s (bands at 49 k-points) to 50 s (bands at 320 k-points) on 16 vCPUs (AMD EPYC), summing to 3.1 min.", "BoltzTraP2, band interpolation and Boltzmann transport, 3 runs (9 atoms, 13 bands): from 4 s (100 irreducible k-points) to 5 s (224 irreducible k-points) on 4 vCPUs (AMD EPYC), summing to 14 s.", "Together these used 51 vCPU-minutes."]}}